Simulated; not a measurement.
{"what": "Modifying a surface, as before an etch: added I, on bare Rh(100)", "coverage": "12 I atoms in the cell, which is 10.5 per nm², or 3/4 for each (1×1) cell of the unreconstructed face", "series": "The coverage changes, through 1, 4, 8, 12 and 16 in the cell.", "method": "Plane-wave PAW DFT in our DFT code, with a smooth cutoff centred on 570 eV, a Γ-centred 3×3 mesh, a dipole correction, and Gaussian smearing of 0.2 eV, extrapolated to zero. Slabs and gases were relaxed in r²SCAN+rVV10. RPBE and rev-vdW-DF2 are single points on the r²SCAN+rVV10 structures and lattice, and of those only rev-vdW-DF2 has dispersion. The cell keeps the untreated lattice, so a modified layer can be strained. Energies have no zero-point, thermal or spin–orbit terms, and none is a barrier. Each slab's energy had a search for lower electronic states, spin-polarised ones included. Each gas is the lowest of a few shapes, in each functional's own lowest spin, which needn't be the measured ground state.", "starting_surface": "Rh₈₀, over 114.8 Å². The slab was cut from the bulk crystal, with 5 atomic layers. The lowest 2 are held at the bulk's places.", "search": "Basin hopping with short anneals, on the learned potentials PET-MAD-XS and PET-MAD-S (1.6), which have no spin, tried 18,590 structures, with the added atoms on the surface, in its bonds and beneath it. From the lowest, 200 more were tried on another learned potential. The lowest structures on like materials, at a lower coverage (repeated at other sites) and with other added elements were also tried here, first on a learned potential. The surface's own atoms could move, but none was added or lost. A structure didn't count if a molecule had come off, if two like added atoms had bonded, if one lay among the held atoms, or if it stood over 6 Å above the starting top. DFT calculated 20 of them and relaxed 3, with PET-MAD-S choosing the optimiser's steps. DFT ranked them without spin, apart from the few that had a search for lower states, and then tried 19 of the others again with spin. The lowest in this cell needn't be the real surface's form, nor one that it can reach.", "known_errors": "This kind's check against measurements passed for structures, and missed for energies and levels. In r²SCAN+rVV10, 25 bond lengths of adatoms on metals, Si and Ge were off by a mean 1.3% (0.03 Å), and the commonest site was right in all 30 layers, though for I on Ni(100) the lowest structure was a rebuilt one, and not the measured overlayer. It overbound H, O, Cl and I on metals by a mean 12% of the bond to the free atom (0.41 eV in 14 cases, against a mark of 8%), and by 28% in the four with a halogen. On those 14, rev-vdW-DF2 erred by 12% and RPBE by 5%. They take the lowest calculated coverage, which can be below the measured one. In r²SCAN+rVV10, eight changes of a work function, ionisation energy or electron affinity were off by a mean 38% (0.51 eV, against a mark of 25%), and 11 of 12 measured signs were right. The largest error was 87% (2.6 eV), for O on diamond, where the search found a rebuilt layer that the real surface needn't have. Against nine measured enthalpies of reactions among main-group gases, the bare electronic energies were off by a mean 2% (0.16 eV) in r²SCAN+rVV10, 8% in RPBE, 5% in rev-vdW-DF2 and 2% in HSE06. Against four of tungsten's fluorides, which also lack spin–orbit coupling, r²SCAN+rVV10 overbound by a mean 7% (0.9 eV). Removal energies haven't been checked against measurements, and aren't etch rates. They can jump by several eV between coverages, with how well the hole heals. Of about 1,600 whose remaining atoms another calculation also reached, a fifth were over 10% lower with the rest in its lowest known form. RPBE's removal energies can be far below the others'. In one test each on Si, TiN and HfO₂, relaxing the slabs in RPBE at its own volume raised them by 1, 5 and 19% (up to 0.65 eV), which closed under a fifth of that difference. A second search, twice as hard and from another seed, ended over 0.05 eV a cell above or below the first in 3 of 78 plain overlayers, and in 33 of 76 rebuilt layers. Those 33 differed by a median 3% of the mean reaction energy (0.04 eV), and four by over 10%. On the same structures and one k-point, VASP differed from our DFT code by a mean 0.7% in both 173 reaction energies (0.01 eV) and 100 removal energies (0.03 eV). Lower structures can still have been missed. A rebuilt layer's shift of levels depends on the structure that its search ended in, which all the methods share. In 76 such layers a second search moved it by a mean 22% (0.24 eV) in r²SCAN+rVV10, and by up to 2 eV, with a change of sign. It moved 78 plain overlayers' shifts by a mean 4%, and seven of those by 0.05 to 0.5 eV.", "doubts": ["Some of these results are doubtful; see the notes after them."], "lowest_structure_in_r²SCAN+rVV10": "Back bonds broken in the cell: 8. Added atoms that lie beneath a neighbour: 1. Atoms other than H, N, O, S and halogens that lie over 1.2 Å from the starting places that they best match: 1 Rh (up to 4.7 Å; 1 lifted by over 1.5 Å, and at most 4.3).", "reaction_energies_eV (negative is downhill)": [{"reaction": "1/2 I₂(g) → I(surface)", "mean_from_the_starting_surface": {"r²SCAN+rVV10": -1.81, "RPBE": -0.94, "rev-vdW-DF2": -1.57}, "methods_on_its_sign": "they agree", "mean_from_8_to_12_in_the_cell": {"r²SCAN+rVV10": -0.63, "RPBE": -0.16, "rev-vdW-DF2": -0.54}}, {"reaction": "I(g) → I(surface)", "mean_from_the_starting_surface": {"r²SCAN+rVV10": -2.85, "RPBE": -1.94, "rev-vdW-DF2": -2.68}, "methods_on_its_sign": "they agree"}, {"reaction": "HI(g) → I(surface) + 1/2 H₂(g)", "mean_from_the_starting_surface": {"r²SCAN+rVV10": -1.76, "RPBE": -0.91, "rev-vdW-DF2": -1.56}, "methods_on_its_sign": "they agree"}], "taking_off_an_atom": {"about": "The energy to take one atom of the surface into the gas, alone or with ligands from within 5 Å. PET-MAD-S ranked up to 12 unlike atoms that have enough within that reach, mostly with only their own and the nearest others, and DFT relaxed what the easiest of those left behind. That had no further search, so each value is an upper bound on its reaction's energy in this cell. A lone atom was taken from a modified site. Bonds and moves are net changes, since a like atom can drop into the hole. Only these products were tried.", "from_this_surface": [{"leaves_as": "RhI₄(g)", "its_unpaired_electrons_in_r²SCAN+rVV10": 1, "energy_eV": {"r²SCAN+rVV10": 2.72, "RPBE": 0.58, "rev-vdW-DF2": 2.52}, "methods_on_the_sign": "they agree", "bonds_cut": {"Rh–I": 1}, "its_ligands": "It had 4 of its 4 ligands already.", "atoms_tried": 1, "largest_move_of_the_rest_Å": 0.15, "doubts": ["Some of these results are doubtful; see the notes after them."], "notes_on_the_results": {"doubts": ["It's magnetic in r²SCAN+rVV10 (6.2 μB over all atoms) but hardly or not at all in RPBE, so that may be r²SCAN's known excess of magnetism."]}}], "from_the_starting_surface": [{"leaves_as": "Rh(g)", "its_unpaired_electrons_in_r²SCAN+rVV10": 3, "energy_eV": {"r²SCAN+rVV10": 6.48, "RPBE": 5.55, "rev-vdW-DF2": 6.83}, "methods_on_the_sign": "they agree", "bonds_cut": {"Rh–Rh": 8}, "atoms_tried": 1, "largest_move_of_the_rest_Å": 0.04, "doubts": ["Some of these results are doubtful; see the notes after them."], "notes_on_the_results": {"doubts": ["In r²SCAN+rVV10 the program warned of: unconfirmed nonmagnetic state."]}}], "gave_no_value": ["RhI₃"]}, "the_modified_layer": {"about": "All in r²SCAN+rVV10, as means over each group. For the surface's own atoms, two numbers are the values before and after the modification. Bonds are judged by distance. A back bond joins two of the starting surface's atoms, other than H and terminal groups, and counts as broken once it's 25% longer or another atom has gone into it. ICOHP (more negative for a stronger covalent bond, and not a bond energy) and the bond order ICOBI come from our DFT code's own, still provisional projection, and compare only between bonds of the same elements. Bader's charges are left out where their basins are in doubt. Löwdin's depend on the projection, and show only trends.", "added_atoms": [{"atoms": "6 I, bonded to 4 Rh", "height_over_those_Å": 1.88, "Bader_charge_e": 0.06, "Löwdin_charge_e": 0.23, "I–Rh": {"length_Å": 2.669, "range_Å": [2.65, 2.7], "ICOHP_eV": -1.68, "ICOBI": 0.27}}, {"atoms": "4 I, bonded to 1 Rh", "height_over_those_Å": 0.28, "Bader_charge_e": -0.31, "Löwdin_charge_e": -0.29, "I–Rh": {"length_Å": 2.659, "ICOHP_eV": -2.23, "ICOBI": 0.48}}, {"atoms": "1 I, bonded to 4 Rh, with at least one of those over 0.6 Å above it", "height_over_those_Å": 0.64, "Bader_charge_e": 0.18, "Löwdin_charge_e": 0.41, "I–Rh": {"length_Å": 2.589, "range_Å": [2.55, 2.67], "ICOHP_eV": -2.06, "ICOBI": 0.34}}, {"atoms": "1 I, bonded to 3 Rh", "height_over_those_Å": 1.83, "Bader_charge_e": 0.0, "Löwdin_charge_e": 0.14, "I–Rh": {"length_Å": 2.647, "range_Å": [2.62, 2.7], "ICOHP_eV": -1.9, "ICOBI": 0.31}}], "lowest_and_highest_added_atom_over_the_starting_top_Å": [1.73, 4.6], "mean_distance_to_the_nearest_like_added_atom_Å": {"I": 3.67}, "the_surface's_atoms": [{"atoms": "15 Rh, bonded to 2 I of the added atoms", "rise_Å": 0.04, "Bader_charge_e": [-0.04, 0.01], "change_of_Löwdin_charge_e": 0.03, "back_bonds_an_atom": {"before": 8.0, "kept": 7.7, "broken": 0.3}, "kept_back_bonds": {"to": "Rh", "length_Å": [2.649, 2.671], "ICOHP_eV": [-1.33, -1.22], "ICOBI": [0.267, 0.233]}}, {"atoms": "1 lifted Rh, bonded to 5 I of the added atoms", "rise_Å": 4.26, "Bader_charge_e": [-0.04, 0.25], "change_of_Löwdin_charge_e": 0.21, "size_of_the_Hirshfeld_moment_μB": [0, 0.3], "back_bonds_an_atom": {"before": 8.0, "kept": 0.0, "broken": 8.0}}], "broken_back_bonds_in_the_cell": 8, "the_cell's_net_and_summed_absolute_moments_μB": {"after": [7.67, 8.6], "note": "7.5 of that last sum lies on the held atoms at the slab's back, and not in the modified layer."}}, "levels_eV": {"work_function_before_and_after": {"r²SCAN+rVV10": [5.2, 5.7], "RPBE": [4.92, 5.38], "rev-vdW-DF2": [5.38, 5.63]}, "its_change": {"r²SCAN+rVV10": 0.5, "RPBE": 0.45, "rev-vdW-DF2": 0.25}}, "other_structures": {"others_that_r²SCAN+rVV10_relaxed_to_within_0.01_to_0.2_eV_a_cell": 2}, "structure": {"about": "Relaxed in r²SCAN+rVV10, in Cartesian Å, and without its 32 deepest atoms.", "cell": [[10.714, 0.0, 0.0], [0.0, 10.714, 0.0], [0.0, 0.0, 27.0]], "added": ["I 2.62 10.67 14.11", "I 10.67 2.62 14.11", "I 10.69 8.05 13.99", "I 8.05 10.69 13.99", "I 5.34 5.34 11.45", "I 2.67 8.04 11.44", "I 8.04 2.67 11.44", "I 5.33 0.01 11.42", "I 0.01 5.33 11.42", "I 8.06 8.06 11.42", "I 2.60 2.60 11.36", "I 0.17 0.17 11.24"], "others": ["Rh 10.69 10.69 13.77", "Rh 9.41 9.41 9.58", "Rh 6.70 9.38 9.57", "Rh 9.38 6.70 9.57", "Rh 6.69 1.34 9.56", "Rh 1.34 6.69 9.56", "Rh 6.70 6.70 9.56", "Rh 9.38 4.01 9.55", "Rh 4.01 9.38 9.55", "Rh 6.69 4.02 9.55", "Rh 4.02 6.69 9.55", "Rh 1.34 3.99 9.53", "Rh 3.99 1.34 9.53", "Rh 4.00 4.00 9.53", "Rh 9.38 1.35 9.52", "Rh 1.35 9.38 9.52", "Rh 8.04 8.04 7.72", "Rh 0.01 0.01 7.72", "Rh 5.35 0.00 7.71", "Rh 0.00 5.35 7.71", "Rh 2.66 2.66 7.71", "Rh 5.36 5.36 7.70", "Rh 8.03 2.69 7.70", "Rh 2.69 8.03 7.70", "Rh 0.02 2.66 7.68", "Rh 2.66 0.02 7.68", "Rh 8.04 0.00 7.65", "Rh 0.00 8.04 7.65", "Rh 5.36 8.04 7.65", "Rh 8.04 5.36 7.65", "Rh 5.35 2.68 7.65", "Rh 2.68 5.35 7.65", "Rh 1.34 1.34 5.79", "Rh 9.38 1.34 5.79", "Rh 1.34 9.38 5.79", "Rh 6.70 6.70 5.79", "Rh 6.70 1.34 5.78", "Rh 1.34 6.70 5.78", "Rh 4.02 1.34 5.78", "Rh 1.34 4.02 5.78", "Rh 9.37 9.37 5.78", "Rh 6.70 9.37 5.78", "Rh 9.37 6.70 5.78", "Rh 4.02 9.37 5.78", "Rh 9.37 4.02 5.78", "Rh 4.02 6.69 5.78", "Rh 6.69 4.02 5.78", "Rh 4.02 4.02 5.77"]}, "notes_on_the_results": {"doubts": ["It's magnetic in r²SCAN+rVV10 (8.6 μB over all atoms) but hardly or not at all in RPBE, so that may be r²SCAN's known excess of magnetism.", "Of the starting surface: In r²SCAN+rVV10 the program warned of: unconfirmed nonmagnetic state."]}, "run_times": ["r²SCAN+rVV10 relaxation of the starting surface in our DFT code, with other functionals' single points (80 atoms): 3,024 s on 16 vCPUs (AMD EPYC).", "r²SCAN+rVV10 relaxations of a gas in our DFT code, with other functionals' single points, 6 runs (1 to 5 atoms): 29 to 2,339 s each on 8 vCPUs (AMD EPYC).", "relaxations with the treatment undone, on the learned potential PET-MAD-S (1.6): 36 s on 32 vCPUs (AMD EPYC 9755).", "r²SCAN+rVV10 relaxations of the surfaces that products leave behind, in our DFT code, with other functionals' single points, 3 runs (79 to 88 atoms): 706 to 3,333 s each on 32 vCPUs (AMD EPYC).", "basin hopping on the learned potentials PET-MAD-XS and PET-MAD-S (1.6), 2 runs (92 atoms): 2,188 to 3,435 s each on 16 vCPUs (AMD EPYC).", "random changes to structures, with no calculation: 6 s on 4 vCPUs (Intel Xeon).", "relaxations with a learned potential, and not DFT, 6 runs (92 atoms): 1 to 22 s each on one shared H100.", "r²SCAN+rVV10 relaxations of a coverage's candidates in our DFT code, with other functionals' single points, 2 runs (92 atoms): 5,554 to 10,335 s each on 32 vCPUs (AMD EPYC)."]}